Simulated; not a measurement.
{"formula": "KTi2F7", "space_group": "P2/m", "property": "dielectric response", "method": {"name": "r²SCAN+U (U = 1.4 eV on Ti) finite displacements for the vibrations and the Born charges, by forces and Berry phases, and HSE06 perturbation theory for the electronic permittivity, at 0 K, in its magnetic order", "program": "dft", "known_error": "In our tests of this method on magnetic insulators in which HSE06 gave a value, most of them with a U, the electronic permittivity was typically 5% from the measured one (12 crystals, whose mean errors reached 10%), and the static one typically 7% (15, many measured at room temperature, whose mean errors reached 21%)."}, "notes": ["Perturbation theory here doesn't take r²SCAN with spin, so the electronic permittivity is HSE06's, on the same structure.", "The indices and the reflectance, at normal incidence, hold well below the gap and above the vibrations, and the polarisability is by Clausius and Mossotti's relation. A single permittivity is a mean over directions, and the single index and the reflectance follow from the mean electronic permittivity. The principal indices are listed lowest first, and the birefringence is their spread.", "Tensors have x along a and y in the plane of a and b, and a Born tensor is that of the atom at its site's listed position, with a row for each direction of the field. An element's sites are numbered in the structure's order.", "The listed frequencies are harmonic, at Γ and transverse, with each degenerate set given once. Stability away from Γ wasn't calculated.", "The remaining notes are on the crystal's structure and ground state.", "In our tests on five chlorides and bromides, the gap in r²SCAN with a U was up to 1.5 eV too narrow. We have tested no fluoride, whose gap may be several eV too narrow.", "r²SCAN+U can choose the wrong magnetic order, or give one to a crystal that really has none.", "A U can give moments to a compound with one d electron that really has none, as it does the metal SrVO₃, and VO₂, whose ions really pair.", "With a U, an order of the d orbitals can distort a crystal far more than it really does."], "values": {"static_permittivity": 9.18, "electronic_permittivity": 2.35, "ionic_permittivity": 6.83, "refractive_index": 1.53, "principal_refractive_indices": [1.516, 1.53, 1.548], "birefringence": 0.032, "reflectance_below_the_gap": 0.044, "electronic_polarisability_Å3_per_formula_unit": 9.84, "static_permittivity_tensor": [[9.71, 0, -0.53], [0, 5.97, 0], [-0.53, 0, 11.8]], "electronic_permittivity_tensor": [[2.37, 0, 0.03], [0, 2.3, 0], [0.03, 0, 2.36]], "born_charges_e": [{"site": "K", "mean": 1.21, "tensor": [[1.22, 0, -0.08], [0, 1.28, 0], [-0.02, 0, 1.12]]}, {"site": "Ti", "mean": 3.69, "tensor": [[3.83, 0, 0.12], [0, 3.5, 0], [0.19, 0, 3.73]]}, {"site": "F1", "mean": -1.43, "tensor": [[-2.26, 0, 1.03], [0, -0.6, 0], [1.12, 0, -1.43]]}, {"site": "F2", "mean": -1.26, "tensor": [[-0.72, 0, -0.02], [0, -2.45, 0], [-0.02, 0, -0.62]]}, {"site": "F3", "mean": -1.16, "tensor": [[-1.56, 0, -0.4], [0, -0.69, 0], [-0.33, 0, -1.23]]}, {"site": "F4", "mean": -1.15, "tensor": [[-1.03, 0, -0.18], [0, -0.69, 0], [-0.39, 0, -1.73]]}], "infrared_active_frequencies_cm-1": [88, 104, 121, 142, 170, 178, 191, 206, 279, 295, 327, 377, 435, 499, 557], "permittivity_that_each_adds": [1.1, 0.22, 0.95, 0.12, 0.51, 0.0, 0.03, 0.73, 0.36, 1.11, 0.57, 0.07, 0.49, 0.51, 0.03], "other_optical_frequencies_cm-1": [134, 157, 160, 173, 177, 309, 339, 354, 395, 471, 497, 499], "highest_polar_longitudinal_frequency_cm-1": 662}, "structure": {"cell": {"a": 6.02, "b": 4.002, "c": 6.183, "beta": 116.64}, "sites": [["K", "1a", 0, 0, 0], ["Ti", "2n", 0.3085, 0.5, 0.6955], ["F", "1h", 0.5, 0.5, 0.5], ["F", "2m", 0.2975, 0, 0.6996], ["F", "2n", 0.0339, 0.5, 0.3296], ["F", "2n", 0.3374, 0.5, 0.0549]], "relaxed_in": "r²SCAN+U (U = 1.4 eV on Ti)", "starting_structure": "a calculated one from the Materials Project"}, "ground_state": {"method": "r²SCAN+U", "program": "dft", "energy_above_hull_meV_per_atom": 3, "magnetic_order": "antiferromagnetic"}, "notes_on_the_results": {"notes": ["Of the 6.83 that the ions add to the mean permittivity, 1.11 comes from the vibration at 295 cm⁻¹ (kinetic energy 84% F and 15% Ti), 1.10 from that at 88 cm⁻¹ (83% K and 14% F) and 0.95 from that at 121 cm⁻¹ (72% K and 27% F). The polar vibrations' mean frequency, weighted by what each adds and taken over inverse squares, is 151 cm⁻¹.", "The lowest optical vibration's kinetic energy is 83% K and 14% F, and the highest one's 99% F.", "The structure's symmetry forbids piezoelectricity.", "For comparison, the crystal was relaxed again and calculated wholly in PBEsol, with a U of 4 eV on Ti. Its volume there is 1.0% larger. Its gap on the k-mesh is then 2.94 eV. That gives a mean electronic permittivity of 2.49 and a static one of 9.93, with the lowest vibration at 83 cm⁻¹. That relaxation, and any run in PBEsol with phonons or Berry phases, count in this record's times, but not in its values.", "The remaining notes are on the crystal's structure and ground state.", "The crystal's relaxation began in space group Cmmm with 10 atoms in the primitive cell, and didn't keep that symmetry."]}, "run_times": {"this_property": ["r²SCAN+U finite-difference Γ-point phonons with their ground state (20 atoms, 72 k-points, spin-polarised): 41 min on 16 vCPUs (AMD EPYC).", "r²SCAN+U single point with Berry-phase polarisation, 21 runs (20 atoms, 80 k-points, spin-polarised): 13 to 44 s each on 16 vCPUs (AMD EPYC), summing to 11 min.", "HSE06 single point (20 atoms, 24 k-points, spin-polarised): 2.9 min on 16 vCPUs (AMD EPYC).", "HSE06 DFPT permittivity and Born charges with their ground state (20 atoms, 24 k-points, further k-points of its own for the field's response, spin-polarised): 3.5 min on 32 vCPUs (AMD EPYC).", "PBEsol+U single point, 4 runs (20 atoms, spin-polarised): from 9 s (24 k-points, light settings) to 18 s (32 k-points) on 4 vCPUs (AMD EPYC), summing to 50 s.", "PBEsol+U single point (20 atoms, 144 k-points, spin-polarised): 15 s on 16 vCPUs (Intel Xeon).", "PBEsol+U search for the lowest filling of the orbitals, 2 runs (20 atoms, 12 k-points, spin-polarised, light settings): 8 to 97 s each on 4 vCPUs (AMD EPYC).", "PBEsol+U relaxation (20 atoms, 32 k-points, spin-polarised, 7 steps): 14 s on 16 vCPUs (AMD EPYC).", "PBEsol+U single point with band energies, 3 runs (20 atoms, 144 k-points, spin-polarised): from 11 s (bands at 10 k-points) to 17 s (bands at 78 k-points) on 16 vCPUs (AMD EPYC), summing to 42 s.", "PBEsol+U DFPT Γ-point phonons, permittivity and Born charges with their ground state (20 atoms, 72 k-points, spin-polarised): 26 min on 16 vCPUs (AMD EPYC).", "Together these used 24 vCPU-hours."]}}